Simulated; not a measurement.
{"material": "amorphous Si₃₆Al₃₁Ti₁₇Na₁₆ oxide", "family": "silicate glasses and oxynitrides", "design": {"base": "Si", "second": "Ti", "second_percent": 17, "third": "Na", "third_percent": 16, "fourth": "Al", "fourth_percent": 31, "nitrogen": 0}, "nominal_atomic_percent": {"Al": 11.9, "Na": 6.14, "O": 61.61, "Si": 13.82, "Ti": 6.53}, "method": "One cell of this glass, which learned potentials quenched from the melt and DFT then relaxed. One cell's values scatter about the glass's. Springs kept the hot anions from pairing. So fast a quench leaves more disorder than a real glass has, and the composition may really crystallise or unmix. VASP then calculated the cells in r²SCAN+rVV10 at one k-point, without spin. A cell counts as relaxed if no force is over 0.15 eV/Å. A learned potential proposes how the ions follow a strain or a field, and directions in which it slides are pinned. That can leave one cell's modulus a fifth too high. The moduli are Voigt's averages, an upper bound. Neighbours are counted within 1.32 times the cation's usual distance to its three nearest anions, and their means are over the cations. The mean bond length averages each kind of bond's median. The formation energy is from the elements' crystals and molecules, whose runs had their own cutoff and k-meshes, with no correction. The electrons' responses are plain r²SCAN's. The spectrum is of independent electrons on a finer mesh, with the empty bands raised by HSE06's shift. Tauc's line is fitted where α is 30,000 to 200,000 per cm, and no gap is given where it ends well below the cells' lowest transitions. The index is at 633 nm, from ε∞ in a finite field, with that spectrum's dispersion.", "check_against_measurements": {"summary": "Against measurements on dense films and bulk glasses of oxides and oxynitrides, this method's mean error, and its root-mean-square error in a change, were: density 1% low and 5% (45 cases); Young's modulus 18% low and 21% (29 cases); index 1% high and 3% (34 cases); dielectric constant κ 3% low and 37% (76 cases); Tauc gap 13% low and 23% (31 cases, and 1 with no value). Over amorphous materials of all sorts, they were 1% high and 2% for 50 bond lengths, and 1% high and 13% for 53 coordination numbers. No formation energy or thermal conductivity was compared.", "properties": {"density": {"bar": "met", "least_change_taken_as_resolved": "12%"}, "Young's modulus": {"bar": "missed, with an error in a change of 21% (23% among films), against a bar of 11% and 64% for predicting no change", "least_change_taken_as_resolved": "26%"}, "refractive index": {"bar": "missed, with an error in a change of 4.1% among films, against a bar of 3.5% and 19% for predicting no change", "least_change_taken_as_resolved": "7%"}, "dielectric constant κ": {"bar": "missed, with an error in a change of 37% (45% among films), against a bar of 15% and 90% for predicting no change", "least_change_taken_as_resolved": "45%"}, "Tauc gap": {"bar": "missed, with an error in a change of 23%, against a bar of 9% and 39% for predicting no change", "least_change_taken_as_resolved": "26%"}, "mean bond length": {"bar": "missed, with an error in a change of 2.7% among films, against a bar of 2% and 22% for predicting no change", "least_change_taken_as_resolved": "4%"}, "mean coordination number": {"bar": "missed, with an error in a change of 13% (15% among films), against a bar of 10% and 69% for predicting no change", "least_change_taken_as_resolved": "17%"}}}, "atoms_in_the_cell": {"Al": 11, "Na": 7, "O": 60, "Si": 14, "Ti": 6}, "density_g_per_cm3": 2.596, "youngs_modulus_gpa": 54.415, "mean_coordination": 4.553, "mean_bond_length_angstrom": 1.948, "formation_energy_ev_per_atom": -3.005, "bulk_modulus_gpa": 28.995, "shear_modulus_gpa": 22.917, "failures": [], "structure_from_the_learned_potential": {"cubic_cell_side_angstrom": 11.054, "positions_angstrom": {"Al": [[4.291, 0.374, 6.267], [10.06, 6.537, 5.561], [8.756, 0.477, 1.92], [3.653, 8.637, 8.153], [10.195, 3.419, 6.129], [9.567, 1.183, 9.689], [5.688, 6.01, 0.423], [8.419, 8.745, 5.369], [6.258, 10.615, 3.691], [4.288, 7.92, 2.71], [0.717, 4.787, 3.919]], "Na": [[5.397, 8.151, 5.782], [0.535, 0.905, 7.296], [5.24, 2.221, 3.286], [5.162, 0.254, 9.15], [8.222, 4.621, 9.883], [0.709, 7.923, 2.72], [3.079, 5.101, 9.235]], "O": [[9.735, 10.176, 2.512], [2.681, 0.514, 5.469], [3.122, 0.501, 2.758], [4.328, 6.901, 4.112], [0.997, 4.689, 2.151], [0.807, 8.85, 0.182], [10.671, 6.511, 0.711], [10.582, 3.802, 0.163], [3.507, 8.618, 9.933], [7.855, 9.456, 6.814], [5.582, 7.173, 1.735], [9.478, 4.972, 6.279], [3.155, 3.819, 7.347], [7.429, 9.326, 0.886], [8.436, 2.452, 9.18], [2.007, 3.762, 10.664], [1.943, 4.642, 5.103], [7.351, 9.211, 4.059], [7.368, 6.256, 8.023], [9.532, 10.973, 8.448], [4.809, 7.365, 7.782], [2.874, 8.248, 1.794], [5.401, 0.3, 4.937], [5.286, 9.364, 2.839], [0.662, 3.221, 6.909], [7.077, 3.524, 7.046], [3.134, 10.979, 0.224], [8.346, 7.003, 5.449], [9.332, 4.774, 2.199], [10.039, 9.11, 4.901], [6.767, 4.815, 3.378], [10.978, 6.297, 4.134], [7.13, 5.07, 0.805], [4.258, 10.078, 7.393], [9.239, 2.129, 6.683], [3.868, 4.507, 2.823], [10.513, 3.433, 4.35], [3.897, 2.372, 1.142], [1.189, 1.814, 3.647], [4.799, 3.612, 5.152], [7.183, 0.808, 7.632], [0.139, 1.776, 9.754], [8.073, 6.962, 2.484], [5.246, 4.808, 8.478], [10.701, 7.441, 6.862], [8.93, 0.181, 0.058], [2.037, 8.26, 7.663], [10.156, 0.719, 4.58], [9.424, 8.528, 10.456], [1.065, 10.232, 3.767], [1.48, 5.672, 7.551], [4.157, 5.187, 0.267], [9.786, 1.87, 2.262], [0.327, 7.06, 9.348], [7.385, 9.932, 9.383], [4.734, 1.765, 7.311], [5.951, 5.734, 5.806], [7.163, 0.595, 2.614], [6.008, 6.856, 10.049], [1.359, 1.735, 0.989]], "Si": [[0.775, 2.748, 10.867], [8.042, 10.508, 7.97], [10.475, 10.287, 3.935], [10.659, 4.974, 1.29], [0.885, 7.171, 7.802], [5.783, 6.34, 8.555], [8.338, 9.697, 10.676], [7.809, 5.357, 2.252], [2.066, 0.479, 4.002], [7.944, 2.264, 7.615], [10.829, 7.744, 10.675], [2.858, 1.13, 1.262], [1.817, 4.333, 6.672], [10.625, 1.968, 3.613]], "Ti": [[5.053, 5.16, 4.154], [6.972, 8.369, 2.327], [7.565, 5.483, 6.432], [4.934, 3.505, 6.991], [2.621, 9.187, 0.256], [3.156, 4.1, 1.211]]}}, "structure_relaxed_by_dft": {"cubic_cell_side_angstrom": 11.03, "positions_angstrom": {"Al": [[4.297, 0.391, 6.274], [10.039, 6.533, 5.558], [8.723, 0.481, 1.914], [3.648, 8.629, 8.158], [10.199, 3.421, 6.118], [9.531, 1.158, 9.687], [5.658, 5.994, 0.439], [8.401, 8.726, 5.339], [6.226, 10.593, 3.684], [4.254, 7.878, 2.741], [0.734, 4.779, 3.892]], "Na": [[5.381, 8.13, 5.796], [0.446, 0.905, 7.28], [5.333, 2.241, 3.238], [5.17, 0.338, 9.15], [7.96, 4.582, 9.799], [0.692, 7.907, 2.724], [3.073, 5.159, 9.2]], "O": [[9.72, 10.163, 2.487], [2.699, 0.522, 5.459], [3.152, 0.531, 2.746], [4.325, 6.868, 4.15], [0.998, 4.686, 2.127], [0.784, 8.839, 0.222], [10.624, 6.489, 0.696], [10.567, 3.776, 0.154], [3.469, 8.548, 9.935], [7.822, 9.392, 6.799], [5.536, 7.136, 1.757], [9.464, 4.967, 6.271], [3.207, 3.926, 7.317], [7.366, 9.282, 0.888], [8.396, 2.42, 9.164], [2.021, 3.737, 10.594], [1.994, 4.638, 5.044], [7.336, 9.203, 4.04], [7.379, 6.258, 7.975], [9.488, 10.924, 8.439], [4.801, 7.342, 7.811], [2.844, 8.199, 1.817], [5.411, 0.309, 4.953], [5.247, 9.323, 2.871], [0.708, 3.23, 6.866], [7.084, 3.508, 7.021], [3.151, 10.941, 0.214], [8.314, 6.98, 5.405], [9.306, 4.74, 2.192], [10.022, 9.084, 4.868], [6.786, 4.787, 3.448], [10.965, 6.278, 4.14], [7.052, 4.998, 0.849], [4.274, 10.071, 7.411], [9.259, 2.121, 6.681], [3.899, 4.492, 2.778], [10.502, 3.44, 4.339], [3.937, 2.378, 1.088], [1.199, 1.828, 3.638], [4.8, 3.557, 5.132], [7.166, 0.791, 7.576], [0.136, 1.735, 9.736], [8.035, 6.926, 2.456], [5.306, 4.78, 8.53], [10.634, 7.466, 6.863], [8.872, 0.163, 0.062], [2.04, 8.271, 7.622], [10.137, 0.723, 4.567], [9.376, 8.503, 10.419], [1.08, 10.228, 3.744], [1.451, 5.695, 7.48], [4.11, 5.219, 0.226], [9.761, 1.874, 2.247], [0.358, 7.075, 9.33], [7.318, 9.899, 9.36], [4.723, 1.79, 7.325], [5.883, 5.671, 5.864], [7.127, 0.6, 2.604], [6.085, 6.834, 10.057], [1.39, 1.746, 0.991]], "Si": [[0.783, 2.732, 10.83], [8.0, 10.456, 7.95], [10.464, 10.271, 3.911], [10.625, 4.955, 1.271], [0.873, 7.194, 7.773], [5.809, 6.33, 8.561], [8.276, 9.656, 10.656], [7.781, 5.311, 2.268], [2.088, 0.496, 3.987], [7.94, 2.24, 7.588], [10.791, 7.735, 10.653], [2.896, 1.136, 1.238], [1.85, 4.361, 6.622], [10.607, 1.975, 3.595]], "Ti": [[5.024, 5.121, 4.161], [6.933, 8.329, 2.339], [7.546, 5.469, 6.388], [4.962, 3.525, 6.98], [2.604, 9.152, 0.285], [3.153, 4.094, 1.168]]}}, "run_times": ["melt and quench on the learned potential PET-MAD-S 1.6 (with VASP's single points, to correct its pressure), 6 runs (98 to 102 atoms): 4,505 to 8,507 s each on 4 vCPUs (AMD EPYC, Intel Xeon).", "r²SCAN+rVV10 relaxation in VASP, 6 runs (98 to 102 atoms): 326 to 1,844 s each on 16 vCPUs (AMD EPYC, Intel Xeon).", "r²SCAN response to a field in VASP, 4 runs (99 to 102 atoms): 1,094 to 2,241 s each on 16 vCPUs (AMD EPYC).", "r²SCAN+rVV10 force constants in VASP, 4 runs (99 to 102 atoms): 861 to 1,335 s each on 16 vCPUs (AMD EPYC, Intel Xeon).", "r²SCAN+rVV10 elastic constants in VASP, with no result, 2 runs: 1,458 to 2,288 s each on 16 vCPUs (AMD EPYC).", "HSE06 levels in VASP, 4 runs (99 to 102 atoms): 120 to 251 s each on 16 vCPUs (AMD EPYC, Intel Xeon).", "r²SCAN optical spectrum in VASP, 4 runs (99 to 102 atoms): 546 to 739 s each on 16 vCPUs (AMD EPYC).", "r²SCAN+rVV10 elastic constants in VASP, 4 runs (98 to 102 atoms): 1,355 to 2,308 s each on 16 vCPUs (AMD EPYC)."]}